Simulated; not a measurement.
{"material": "amorphous Si₅₄N₂₁H₁₄C₁₁ at 2.229 g/cm³", "family": "covalent amorphous films", "design": {"base": "Si", "second": "N", "second_percent": 21, "third": "C", "third_percent": 11, "fourth": "H", "fourth_percent": 14, "packing": 88}, "nominal_atomic_percent": {"C": 11.0, "H": 14.0, "N": 21.0, "Si": 54.0}, "method": "One cell of this glass, which learned potentials quenched from the melt and DFT then relaxed. One cell's values scatter about the glass's. Springs hindered gas molecules from forming while it was hot, and where there is Si they also hinder any O from bonding to C or H. The density is an input. So fast a quench leaves far more dangling bonds than a real film has, and the composition may really crystallise or unmix. VASP then calculated the cells in r²SCAN+rVV10 at one k-point, without spin. A cell counts as relaxed if no force is over 0.15 eV/Å. A learned potential proposes how the ions follow a strain or a field, and directions in which it slides are pinned. That can leave one cell's modulus a fifth too high. The moduli are Voigt's averages, an upper bound. Neighbours are counted within 0.4 Å of the sum of their covalent radii but not across four-membered rings, and their means are over the atoms other than hydrogen. The mean bond length averages each kind of bond's median, and leaves out bonds to hydrogen. The formation energy is from the elements' crystals and molecules, whose runs had their own cutoff and k-meshes, with no correction. The electrons' responses are plain r²SCAN's. The spectrum is of independent electrons on a finer mesh, with the empty bands raised by HSE06's shift. The index is at 633 nm, from ε∞ in a finite field, with that spectrum's dispersion. A defect's absorption can pull a cell's index below √ε∞.", "check_against_measurements": {"summary": "Against measurements on deposited films, at their measured densities, this method's mean error, and its root-mean-square error in a change, were: Young's modulus 15% high and 31% (9 cases, and 4 with no value); index 31% high and 76% (10 cases, and 7 with no value); dielectric constant κ 4% low and 23% (13 cases, and 1 with no value). Over amorphous materials of all sorts, they were 1% high and 2% for 50 bond lengths, and 1% high and 13% for 53 coordination numbers. The index did no better than predicting no change. No formation energy or thermal conductivity was compared.", "properties": {"Young's modulus": {"bar": "missed, with an error in a change of 31%, against a bar of 22% and 143% for predicting no change", "least_change_taken_as_resolved": "37%"}, "dielectric constant κ": {"bar": "missed, with an error in a change of 23%, against a bar of 15% and 40% for predicting no change", "least_change_taken_as_resolved": "27%"}, "mean bond length": {"bar": "missed, with an error in a change of 2.7% among films, against a bar of 2% and 22% for predicting no change", "least_change_taken_as_resolved": "4%"}, "mean coordination number": {"bar": "missed, with an error in a change of 13% (15% among films), against a bar of 10% and 69% for predicting no change", "least_change_taken_as_resolved": "17%"}}, "failed": {"refractive index": "an error in a change of 76%, against a bar of 3.5% and 18% for predicting no change"}}, "atoms_in_the_cell": {"C": 13, "H": 16, "N": 24, "Si": 62}, "density_g_per_cm3": 2.229, "youngs_modulus_gpa": 113.959, "mean_coordination": 3.677, "mean_bond_length_angstrom": 1.984, "formation_energy_ev_per_atom": -0.217, "pressure_gpa": -2.657, "bulk_modulus_gpa": 62.376, "shear_modulus_gpa": 47.662, "failures": [], "structure_from_the_learned_potential": {"cubic_cell_side_angstrom": 11.878, "positions_angstrom": {"C": [[2.41, 11.737, 9.571], [1.711, 10.473, 0.475], [3.225, 4.059, 11.41], [4.402, 2.851, 2.311], [6.235, 1.417, 6.907], [10.967, 3.055, 7.045], [11.216, 0.535, 9.12], [8.372, 2.998, 5.327], [1.5, 2.779, 9.161], [4.604, 2.28, 9.303], [0.276, 1.191, 11.585], [7.572, 11.01, 0.151], [8.096, 11.733, 4.889]], "H": [[9.252, 9.441, 1.742], [9.205, 2.282, 8.968], [3.836, 10.141, 4.71], [7.121, 4.212, 11.275], [7.74, 1.959, 0.054], [11.129, 7.355, 9.164], [6.661, 9.641, 2.226], [0.85, 6.039, 2.022], [0.587, 7.722, 6.522], [8.17, 9.093, 10.029], [2.618, 6.951, 7.833], [1.414, 9.176, 9.869], [7.969, 7.405, 0.075], [1.733, 7.449, 11.262], [9.619, 3.869, 11.009], [3.418, 9.558, 8.365]], "N": [[10.592, 10.958, 0.07], [0.262, 4.047, 11.692], [7.082, 0.865, 9.627], [4.245, 1.337, 4.777], [9.208, 0.179, 2.268], [1.461, 4.755, 6.833], [1.873, 2.728, 1.659], [9.271, 0.748, 6.966], [4.618, 10.425, 0.828], [3.609, 4.527, 8.479], [10.8, 4.214, 4.193], [10.562, 1.384, 4.496], [6.078, 0.291, 2.593], [1.255, 10.277, 7.186], [0.179, 11.874, 2.431], [1.209, 5.553, 9.543], [2.393, 2.182, 6.783], [1.587, 0.102, 4.948], [5.841, 8.543, 11.126], [1.897, 9.771, 3.113], [3.151, 0.207, 2.571], [10.91, 2.534, 1.945], [3.619, 1.018, 11.87], [3.747, 11.622, 6.883]], "Si": [[11.36, 5.87, 4.474], [7.961, 2.95, 3.425], [9.674, 5.918, 1.448], [10.221, 1.602, 8.122], [9.207, 10.766, 1.081], [9.424, 6.279, 6.04], [4.525, 1.136, 3.071], [4.55, 7.424, 3.482], [3.156, 2.808, 8.28], [1.3, 8.922, 6.005], [10.491, 0.487, 10.793], [5.559, 4.531, 5.047], [2.749, 7.486, 0.474], [9.965, 0.058, 5.526], [5.939, 11.39, 9.43], [1.502, 4.116, 10.499], [0.928, 3.158, 7.35], [2.945, 9.034, 4.27], [11.607, 7.008, 2.317], [1.432, 8.95, 1.684], [7.718, 8.018, 6.423], [3.356, 2.573, 0.732], [10.626, 4.907, 11.448], [7.017, 9.773, 10.675], [2.26, 5.566, 8.159], [3.354, 5.344, 0.961], [10.103, 4.701, 7.803], [4.264, 9.125, 11.577], [4.443, 4.092, 9.981], [2.271, 10.14, 10.592], [2.695, 3.858, 2.783], [5.49, 11.538, 7.108], [1.67, 11.501, 3.288], [10.276, 2.951, 5.272], [6.209, 8.491, 4.688], [11.36, 5.911, 9.459], [4.008, 0.696, 10.18], [7.029, 10.377, 5.653], [6.41, 2.139, 8.647], [7.898, 1.332, 6.086], [5.343, 7.836, 6.82], [0.354, 2.646, 0.826], [1.815, 5.26, 5.177], [2.686, 10.798, 7.983], [7.684, 4.628, 6.003], [0.923, 1.088, 9.795], [4.051, 6.228, 5.419], [10.692, 1.034, 2.8], [7.711, 4.245, 8.352], [10.033, 3.912, 2.604], [6.552, 5.138, 10.239], [2.924, 0.835, 5.808], [6.554, 7.041, 11.69], [5.877, 3.946, 2.781], [5.288, 2.369, 5.671], [5.458, 6.038, 1.702], [6.186, 10.831, 1.464], [0.234, 11.532, 0.694], [0.365, 10.961, 5.818], [3.265, 11.482, 0.974], [7.762, 0.623, 3.196], [8.046, 0.775, 11.081]]}}, "structure_relaxed_by_dft": {"cubic_cell_side_angstrom": 11.878, "positions_angstrom": {"C": [[2.422, 11.73, 9.577], [1.7, 10.454, 0.483], [3.243, 4.041, 11.419], [4.393, 2.853, 2.323], [6.217, 1.438, 6.894], [10.964, 3.074, 7.051], [11.218, 0.546, 9.109], [8.378, 3.027, 5.323], [1.501, 2.781, 9.177], [4.617, 2.257, 9.321], [0.282, 1.192, 11.575], [7.574, 11.011, 0.144], [8.117, 11.748, 4.892]], "H": [[9.252, 9.441, 1.777], [9.213, 2.342, 8.976], [3.803, 10.087, 4.772], [7.126, 4.163, 11.342], [7.697, 1.945, 0.104], [11.202, 7.376, 9.151], [6.679, 9.628, 2.212], [0.942, 6.027, 2.088], [0.637, 7.669, 6.611], [8.182, 9.132, 9.983], [2.686, 6.939, 7.808], [1.411, 9.177, 9.852], [7.972, 7.442, 0.029], [1.696, 7.483, 11.28], [9.644, 3.917, 10.963], [3.449, 9.538, 8.356]], "N": [[10.579, 10.986, 0.081], [0.279, 4.066, 11.706], [7.095, 0.859, 9.628], [4.238, 1.344, 4.777], [9.19, 0.192, 2.27], [1.478, 4.747, 6.86], [1.864, 2.705, 1.667], [9.257, 0.772, 6.98], [4.615, 10.396, 0.827], [3.642, 4.508, 8.487], [10.787, 4.237, 4.173], [10.557, 1.407, 4.492], [6.073, 0.276, 2.593], [1.279, 10.27, 7.168], [0.165, 0.013, 2.43], [1.254, 5.558, 9.552], [2.394, 2.157, 6.815], [1.566, 0.102, 4.956], [5.844, 8.549, 11.094], [1.841, 9.78, 3.129], [3.152, 0.184, 2.587], [10.897, 2.543, 1.929], [3.622, 0.992, 0.004], [3.752, 11.606, 6.872]], "Si": [[11.33, 5.897, 4.438], [7.963, 2.969, 3.41], [9.68, 5.959, 1.437], [10.216, 1.62, 8.134], [9.203, 10.759, 1.091], [9.415, 6.277, 6.025], [4.525, 1.125, 3.065], [4.476, 7.462, 3.39], [3.157, 2.784, 8.32], [1.2, 8.911, 6.018], [10.49, 0.502, 10.794], [5.594, 4.526, 5.02], [2.74, 7.481, 0.478], [9.963, 0.102, 5.535], [5.932, 11.396, 9.444], [1.524, 4.111, 10.514], [0.925, 3.153, 7.381], [2.859, 9.026, 4.293], [11.654, 6.972, 2.292], [1.413, 8.937, 1.693], [7.734, 8.072, 6.382], [3.353, 2.549, 0.725], [10.642, 4.935, 11.451], [7.033, 9.785, 10.663], [2.308, 5.559, 8.174], [3.34, 5.342, 0.969], [10.138, 4.729, 7.825], [4.257, 9.107, 11.553], [4.475, 4.068, 9.995], [2.276, 10.123, 10.596], [2.698, 3.836, 2.759], [5.488, 11.564, 7.118], [1.645, 11.519, 3.288], [10.283, 2.975, 5.272], [5.957, 8.672, 4.703], [11.411, 5.937, 9.471], [4.013, 0.676, 10.194], [7.064, 10.406, 5.676], [6.426, 2.148, 8.665], [7.901, 1.374, 6.088], [5.502, 7.505, 6.607], [0.345, 2.642, 0.816], [1.726, 5.236, 5.199], [2.699, 10.785, 7.994], [7.682, 4.63, 6.059], [0.931, 1.081, 9.789], [3.983, 6.124, 5.239], [10.675, 1.049, 2.793], [7.747, 4.228, 8.403], [10.033, 3.929, 2.573], [6.582, 5.098, 10.294], [2.91, 0.827, 5.81], [6.564, 7.053, 11.657], [5.888, 3.957, 2.747], [5.25, 2.377, 5.68], [5.457, 6.055, 1.659], [6.182, 10.814, 1.446], [0.234, 11.535, 0.691], [0.344, 10.982, 5.848], [3.263, 11.452, 0.989], [7.747, 0.631, 3.195], [8.056, 0.791, 11.099]]}}, "run_times": ["melt and quenches on learned NEPs in LAMMPS, and an anneal on PET-MAD-S 1.6, 6 runs (109 to 115 atoms): 5,605 to 8,294 s each on 4 vCPUs (AMD EPYC).", "r²SCAN+rVV10 relaxation in VASP, 6 runs (109 to 115 atoms): 547 to 1,495 s each on 16 vCPUs (AMD EPYC, Intel Xeon).", "r²SCAN response to a field in VASP, with no result, 2 runs: 112 to 125 s each on 16 vCPUs (AMD EPYC).", "r²SCAN+rVV10 elastic constants in VASP, 6 runs (109 to 115 atoms): 1,072 to 2,529 s each on 16 vCPUs (AMD EPYC).", "HSE06 levels in VASP, 4 runs (109 to 115 atoms): 127 to 873 s each on 16 vCPUs (AMD EPYC).", "r²SCAN optical spectrum in VASP, 4 runs (109 to 115 atoms): 680 to 1,106 s each on 16 vCPUs (AMD EPYC).", "r²SCAN response to a field in VASP, 2 runs (113 to 115 atoms): 2,713 to 2,726 s each on 16 vCPUs (AMD EPYC).", "r²SCAN+rVV10 force constants in VASP, 2 runs (113 to 115 atoms): 722 to 829 s each on 16 vCPUs (AMD EPYC).", "r²SCAN response to a field in VASP (again, by damped steps, as the Born charges had missed their sum rule) (115 atoms): 7,722 s on 16 vCPUs (AMD EPYC)."]}